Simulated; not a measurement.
{"formula": "Mn2Cm2O7", "space_group": "Fd-3m", "property": "relaxed structure and formation energy", "method": {"name": "r²SCAN+U (U = 1.7 eV on Mn)", "program": "dft", "known_error": "On oxides and halides with a U in our tests, it missed measured formation enthalpies by 0.03 eV per atom and volumes by 1% on average."}, "notes": ["DFT took every step of the relaxation. No distortion of lower symmetry was looked for, except any that an order of spins or orbitals brings, so the crystal may be unstable against one.", "The values with spin–orbit coupling rest on a further run, with no atom moved and the spins started along c. All the others leave it out. With Pa to Cm we haven't tested the coupling's effect on the formation energy against measurement, and it can differ much between functionals and between programs.", "The hull is built from a list of measured and predicted phases of these elements, in the same method. Most of those were relaxed by a learned potential and then loosely by DFT, which in a few left the potential's cell as it was.", "The energies of the metals with a U, and of O₂, F₂ and Cl₂, each have a shift that is fitted to measured formation enthalpies.", "The density takes Cm's mass number as 247.", "A label such as O1 counts that element's sites, in the structure's order.", "Our list of phases has no other structure of this formula, so none was compared.", "Nearly all the compounds of Cm from which the hull is built are copies of like elements' compounds, so a missing competing phase is likelier than usual.", "Curium has no stable isotope, so this crystal is radioactive.", "r²SCAN+U can choose the wrong magnetic order, or give one to a crystal that really has none."], "caution": "Some of these results are doubtful; see the notes after them.", "values": {"formation_energy_eV_per_atom": -2.704, "energy_above_hull_meV_per_atom": 19, "band_gap_eV": 0.0, "states_at_fermi_level_per_eV_per_atom": 0.02, "unenhanced_sommerfeld_coefficient_mJ_per_K2_per_mol_of_atoms": 0.05, "density_g_per_cm3": 9.15, "volume_Å3_per_atom": 11.81, "magnetic_order": "ferromagnetic", "kind_of_order_is_decided_in_this_method": false, "net_moment_μB_per_formula_unit": 20.0, "formation_energy_with_spin_orbit_eV_per_atom": -2.699, "band_gap_with_spin_orbit_eV": 0.0, "states_at_fermi_level_with_spin_orbit_per_eV_per_atom": 0.05, "dimensions_of_bonding": 3, "is_polar": false, "nearest_neighbours_Å": {"Mn–O": 1.95, "Cm–O": 2.19}, "neighbours": {"Mn": "6 O at 1.95 Å [MnO₆ octahedron, angles 85 to 95°]", "Cm": "8 O (2 at 2.19 and 6 at 2.51 Å, the nearest two 180° apart)", "O1": "4 Cm at 2.19 Å", "O2": "2 Mn at 1.95 Å (134° apart) and 2 Cm at 2.51 Å"}, "shortest_distances_of_other_pairs_Å": {"Mn–Mn": 3.58, "Mn–Cm": 3.58, "Cm–Cm": 3.58}, "lowest_mixture_of_other_formulas": [{"formula": "Mn2CmO5", "space_group": "Pbam", "share_of_atoms": 0.727, "formation_energy_eV_per_atom": -2.572, "structure_is_by_analogy": true}, {"formula": "CmO2", "space_group": "Fm-3m", "share_of_atoms": 0.273, "formation_energy_eV_per_atom": -3.125}], "energy_above_that_mixture_meV_per_atom": 19}, "structure": {"origin_choice": 2, "cell": {"a": 10.128}, "sites": [["Mn", "16c", 0, 0, 0], ["Cm", "16d", 0.5, 0.5, 0.5], ["O", "8b", 0.375, 0.375, 0.375], ["O", "48f", 0.3259, 0.125, 0.125]], "relaxed_in": "r²SCAN+U (U = 1.7 eV on Mn)", "before_relaxation": {"source": "a guess, made by putting other elements into another crystal's structure, with its cell estimated from like compounds, by learned potentials and a fit to DFT's volumes", "space_group": "Fd-3m", "origin_choice": 2, "cell": {"a": 10.064}, "sites": [["Mn", "16c", 0, 0, 0], ["Cm", "16d", 0.5, 0.5, 0.5], ["O", "8b", 0.375, 0.375, 0.375], ["O", "48f", 0.3257, 0.125, 0.125]]}}, "notes_on_the_results": {"notes": ["The states at the Fermi level are averaged over about 0.1 eV. The mesh of k-points doesn't resolve so few, so they and the Sommerfeld coefficient are only rough.", "Through its 6 O, Mn shares edges with 6 Cm, and corners with 6 Mn (Mn–O–Mn 134°). Through its 8 O, Cm shares edges with 6 Mn and 6 Cm.", "The formation energy is relative to Mn's fitted energy, antiferromagnetic distorted double hcp Cm and O₂'s fitted energy.", "The relaxed crystal is itself among the listed phases, one built by analogy with a form of Sm₂Mn₂O₇.", "The magnetic order is undecided, since the lowest states are too close to rank with confidence.", "The Mn ions lie on a symmetry axis and, by a rough count from the net moment, may have their d level partly filled, and no run started from a Jahn–Teller distortion that alternates from ion to ion. So r²SCAN+U could have missed a gap that needs such a distortion, or an order of the orbitals or charges.", "Occupations of the d shells' natural orbitals, out of 1 for each spin, with U = 1.7 eV on Mn: Mn, majority 0.99 × 3, 0.55 × 2 and minority 0.28 × 2, 0.10 × 2, 0.08.", "The electrons with a U may settle in several states, and this is the lowest that a search found in this cell.", "It has no gap, as the valence and conduction bands overlap, by at least 0.07 eV.", "With spin–orbit coupling it has no gap, as the valence and conduction bands, of both spins together, overlap by at least 0.05 eV. Without it there is none, as they overlap by at least 0.07 eV. The two overlaps come from different k-points, so a change in them needn't all be the coupling's.", "The crystal comes out as a metal with its U, which suits insulators: a U favours moments, and an order of charges or orbitals that would open a gap can be missed."]}, "run_times": {"relaxation_and_ground_state": ["r²SCAN+U single point, 15 runs (22 atoms, spin-polarised): from 12 s (3×3×3 k-mesh, light settings) to 2.3 min (4×4×4 k-mesh) on 4 vCPUs (Intel Xeon), summing to 14 min.", "r²SCAN+U single point, 24 runs (spin-polarised): from 17 s (22 atoms, 5×5×5 k-mesh, light settings) to 2.3 min (44 atoms, 64 k-points, light settings) on 16 vCPUs (Intel Xeon), summing to 20 min.", "r²SCAN+U search for the lowest filling of the orbitals, 2 runs (22 atoms, 2×2×2 k-mesh, spin-polarised, light settings): 15 to 52 s each on 4 vCPUs (Intel Xeon).", "r²SCAN+U relaxation, 2 runs (22 atoms, 6×6×6 k-mesh, spin-polarised, 5 steps): 83 s to 3.0 min each on 16 vCPUs (Intel Xeon).", "r²SCAN+U single point with band energies, 5 runs (22 atoms, 7×7×7 k-mesh, spin-polarised): from 27 s (bands at 6 k-points) to 51 s (bands at 47 k-points) on 16 vCPUs (Intel Xeon), summing to 3.5 min.", "r²SCAN+U single point with density of states (22 atoms, 4×4×4 k-mesh, 8×8×8 k-mesh for the density of states, spin-polarised): 18 s on 16 vCPUs (Intel Xeon).", "r²SCAN+U+SOC single point with density of states (22 atoms, 4×4×4 k-mesh, 8×8×8 k-mesh for the density of states): 3.9 min on 16 vCPUs (Intel Xeon).", "r²SCAN+U+SOC single point with band energies, 2 runs (22 atoms, 4×4×4 k-mesh): 5.0 min (bands at 13 k-points) and 16 min (with a search for the band edges over many further k-points) on 16 vCPUs (Intel Xeon).", "Together these used 15 vCPU-hours."]}}